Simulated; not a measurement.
{"formula": "TlSbSe2", "space_group": "P2_1/m", "property": "spin–orbit splittings at the band edges", "method": {"name": "r²SCAN with spin–orbit coupling", "program": "dft", "known_error": "In our tests on 11 semiconductors with no atom heavier than tellurium, r²SCAN's split-off energies were typically 5% under the measured ones (in Carrier and Wei, arXiv:cond-mat/0403409), while its gaps are usually too narrow, and its spin splittings have had only one test against measurement (Sakano et al., arXiv:1205.3005)."}, "notes": ["The bands, and so the gap, were made self-consistent with spin–orbit coupling, with no atom moved.", "The crystal has an inversion, which with time reversal keeps every level twofold, so no band's spins are split.", "Coordinates of k are in the reciprocal axes of the conventional cell.", "The remaining notes are on the crystal's structure and ground state.", "Without spin–orbit coupling, a narrow gap in r²SCAN+rVV10 of a compound of Sb, Te, Hg or Tl can be too wide as well as too narrow."], "structure": {"cell": {"a": 9.125, "b": 4.1, "c": 12.734, "beta": 109.8}, "sites": [["Tl", "2e", 0.0551, 0.25, 0.3558], ["Tl", "2e", 0.6862, 0.25, 0.1416], ["Sb", "2e", 0.1876, 0.25, 0.1106], ["Sb", "2e", 0.5818, 0.25, 0.3894], ["Se", "2e", 0.0603, 0.25, 0.8954], ["Se", "2e", 0.2073, 0.25, 0.6067], ["Se", "2e", 0.6065, 0.25, 0.8852], ["Se", "2e", 0.6541, 0.25, 0.6049]], "relaxed_in": "r²SCAN+rVV10", "starting_structure": "a measured one from the Crystallography Open Database"}, "values": {"r²SCAN_gap_without_the_coupling_eV": 0.83, "r²SCAN_gap_with_the_coupling_eV": 0.73, "valence_top_at": "near k = (0.25, 0, 0.25)", "conduction_bottom_at": "near k = (0.28, 0, −0.59)", "valence_spin_splitting_meV": 0, "valence_spin_splitting_coefficient_α_eV_Å": 0, "conduction_spin_splitting_meV": 0, "conduction_spin_splitting_coefficient_α_eV_Å": 0}, "measured": ["Measured on TlSbSe2 (monoclinic, P21): band gap 0.82 eV (single crystal)."], "ground_state": {"method": "r²SCAN+rVV10", "program": "dft", "energy_above_hull_meV_per_atom": 0, "magnetic_order": "none"}, "notes_on_the_results": {"notes": ["Without the coupling, neither edge is a threefold level that lies clear of the other bands, so no split-off energy is given.", "The remaining notes are on the crystal's structure and ground state.", "The crystal's relaxation began in space group P2_1 with 16 atoms in the primitive cell, and ended within 0.03 Å of the higher symmetry of space group P2_1/m."]}, "run_times": {"this_property": ["r²SCAN single point (16 atoms, 24 k-points): 22 s on 4 vCPUs (AMD EPYC).", "r²SCAN single point (16 atoms, 96 k-points): 18 s on 16 vCPUs (AMD EPYC).", "r²SCAN single point with band energies (16 atoms, 24 k-points, bands at 73 k-points): 29 s on 16 vCPUs (AMD EPYC).", "r²SCAN single point with band energies, 2 runs (16 atoms, 24 k-points): 30 s (bands at 11 k-points) and 47 s (bands at 23 k-points) on 4 vCPUs (AMD EPYC).", "r²SCAN+SOC single point with band energies (16 atoms, 24 k-points, with a search for the band edges over many further k-points): 43 s on 16 vCPUs (AMD EPYC).", "Together these used 31 vCPU-minutes."]}}